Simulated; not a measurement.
{"formula": "BaFeN3", "space_group": "Cmcm", "property": "relaxed structure and formation energy", "method": {"name": "r²SCAN", "program": "dft", "known_error": "On compounds other than oxides and halides in our tests, it missed measured formation enthalpies by 0.06 eV per atom and volumes by 1.6% on average. Its competing phases and elements may have used any of our builds. Put on one zero, their energies agreed within 0.13 meV per atom in nine of ten, but about one magnetic run in fifty ended in another state."}, "notes": ["A learned potential took the relaxation's first steps, and DFT finished it. No distortion of lower symmetry was looked for, except any that an order of spins or orbitals brings, so the crystal may be unstable against one.", "The hull is built from a list of measured and predicted phases of these elements, in the same method. Most of those were relaxed by a learned potential and then loosely by DFT, which in a few left the potential's cell as it was.", "In our tests the cohesive energies of 22 transition metals missed by 0.4 eV per atom on average, and a compound carries its elements' errors in proportion.", "A label such as N1 counts that element's sites, in the structure's order.", "The formation energy is relative to bcc Ba, ferromagnetic bcc Fe and N₂ molecules.", "Our list of phases has no other structure of this formula, so none was compared.", "r²SCAN can choose the wrong magnetic order, or give one to a crystal that really has none."], "caution": "Some of these results are doubtful; see the notes after them.", "values": {"formation_energy_eV_per_atom": -0.54, "energy_above_hull_meV_per_atom": 0, "cohesive_energy_eV_per_atom": 4.75, "band_gap_eV": 0.43, "gap_is_direct": false, "least_direct_gap_eV": 0.57, "density_g_per_cm3": 5.15, "volume_Å3_per_atom": 15.17, "magnetic_order": "antiferromagnetic", "kind_of_order_is_decided_in_this_method": true, "net_moment_μB_per_formula_unit": 0.0, "dimensions_of_bonding": 3, "is_polar": false, "nearest_neighbours_Å": {"N–N": 1.23, "Fe–N": 1.81, "Ba–N": 2.92}, "neighbours": {"Ba": "10 N (2 at 2.92, 4 at 2.96 and 4 at 3.04 Å) [2 more N at 3.70 Å]", "Fe": "4 N (2 at 1.81 and 2 at 1.87 Å) [FeN₄ tetrahedron, angles 104 to 112°]", "N1": "2 Fe at 1.81 Å (180° apart) and 4 Ba at 2.96 Å", "N2": "1 N at 1.23 Å, 1 Fe at 1.87 Å (N–N–Fe 142°) and 3 Ba (1 at 2.92 and 2 at 3.04 Å)"}, "shortest_distances_of_other_pairs_Å": {"Ba–Fe": 3.35, "Fe–Fe": 3.63}, "lowest_mixture_of_other_formulas": [{"formula": "BaN2", "space_group": "C2/c", "share_of_atoms": 0.6, "formation_energy_eV_per_atom": -0.68, "structure_is_from": "the Materials Project"}, {"formula": "FeN", "space_group": "F-43m", "share_of_atoms": 0.4, "formation_energy_eV_per_atom": -0.15, "structure_is_from": "the Materials Project"}], "energy_above_that_mixture_meV_per_atom": -72}, "structure": {"cell": {"a": 4.163, "b": 12.613, "c": 5.78}, "sites": [["Ba", "4c", 0, 0.3789, 0.25], ["Fe", "4c", 0, 0.0868, 0.25], ["N", "4a", 0, 0, 0], ["N", "8g", 0.1478, 0.6785, 0.25]], "relaxed_in": "r²SCAN", "before_relaxation": {"source": "a calculated one from the Alexandria database", "space_group": "Cmcm", "cell": {"a": 4.119, "b": 12.701, "c": 5.729}, "sites": [["Ba", "4c", 0, 0.3707, 0.25], ["Fe", "4c", 0, 0.0806, 0.25], ["N", "4a", 0, 0, 0], ["N", "8g", 0.1516, 0.6739, 0.25]]}}, "notes_on_the_results": {"notes": ["In a separate calculation of its elastic constants at 0 K, a strain lowered the structure's energy, so it came out mechanically unstable. These values are for it undistorted.", "Through its 10 N, Ba shares edges with 10 Ba and 7 Fe, and corners with 4 Ba. Through its 4 N, Fe shares edges with 7 Ba, and corners with 2 Fe (Fe–N–Fe 180°).", "The relaxed crystal is itself among the listed phases, one from Alexandria.", "The band gap is indirect, from a point near k = (0.25, 1, 0) to Γ. The least direct gap lies at Γ. Here k is in the reciprocal axes of the conventional cell.", "Without a U, the gap in r²SCAN of a compound with moments on an open d shell can be several times too narrow."]}, "run_times": {"relaxation_and_ground_state": ["The learned potential PET-OMat, first guess at the structure, which DFT may not use (10 atoms): 12 s on 4 vCPUs (Intel Xeon).", "r²SCAN single point, 9 runs (10 atoms): from 16 s (320 k-points, light settings) to 38 s (320 k-points, spin-polarised) on 4 vCPUs (AMD EPYC), summing to 3.9 min.", "r²SCAN single point, 22 runs (spin-polarised): from 9 s (10 atoms, 420 k-points, light settings) to 29 s (20 atoms, 160 k-points, light settings) on 16 vCPUs, summing to 6.0 min.", "r²SCAN relaxation, 7 runs (spin-polarised): from 17 s (10 atoms, 270 k-points, 6 steps) to 40 s (20 atoms, 135 k-points, 12 steps) on 16 vCPUs (AMD EPYC), summing to 2.9 min.", "r²SCAN single point with band energies, 2 runs (10 atoms, 320 k-points, spin-polarised): 19 s (bands at 11 k-points) and 35 s (bands at 153 k-points) on 16 vCPUs (AMD EPYC).", "Together these used 2.9 vCPU-hours."]}}